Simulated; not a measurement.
{"series": "Pairs of Ag on a site of Cd with a defect on a site of Te in zinc-blende CdTe, at the charge -1", "what_changes": "the partner", "about": "These values are gathered from the members' own records, and the series may have further members that aren't given here. A pair of members is compared in the methods that have both. The methods disagree on it if two put it in opposite orders, each by more than any stated margin, and it's otherwise too close to tell if one is within that margin. Signs are counted likewise. A percentage is null where the mean size is within the margin. Agreement between methods doesn't show that they're right.", "quantities": [{"quantity": "the relaxation volume with the Fermi level tied to the valence band's edge, in Å³", "methods_and_checks": ["Plane-wave PAW DFT, from supercells' stresses, with each method on its own lattice. Against measurements, and as a share of their mean size, HSE06 missed the volumes of 12 dopants in Si, Ge, GaAs and diamond by 20% on average, the pressure shifts of 16 levels in Si, Ge, GaAs and InP by 19%, and the traceless dipoles of 6 defects in Si and diamond by 26%, with every clear sign right. Most of those levels' shifts are largely the band's own. No other host was checked, and so no oxide or nitride."], "members": [{"member": "As on a site of Te", "HSE06": -19.5, "DD-r²SCAN": -20.5, "r²SCAN": -22.3}, {"member": "a vacancy of Te", "HSE06": -27.7, "DD-r²SCAN": -31.0, "r²SCAN": -32.4}], "agreement": {"margin": 0.7, "all methods": {"on_each_member's_sign": {"agree": 2, "disagree": 0}, "on_each_pair's_order": {"agree": 1, "disagree": 0}}, "DD-r²SCAN against HSE06": {"on_each_member's_sign": {"agree": 2, "disagree": 0}, "on_each_pair's_order": {"agree": 1, "disagree": 0}, "mean_difference": -2.15, "mean_absolute_difference_as_percent_of_the_mean_size": 9.1, "mean_absolute_difference_in_changes_between_members_as_percent_of_their_mean_size": 28.0}, "r²SCAN against HSE06": {"on_each_member's_sign": {"agree": 2, "disagree": 0}, "on_each_pair's_order": {"agree": 1, "disagree": 0}, "mean_difference": -3.75, "mean_absolute_difference_as_percent_of_the_mean_size": 15.9, "mean_absolute_difference_in_changes_between_members_as_percent_of_their_mean_size": 23.2}}}]}